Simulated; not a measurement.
{"formula": "Rb2(C6HO4Cl2)2(C6H2O4Cl2)·6H2O", "space_group": "P-1", "property": "spin–orbit splittings at the band edges", "method": {"name": "r²SCAN with spin–orbit coupling", "program": "dft", "known_error": "In our tests on 11 semiconductors with no atom heavier than tellurium, r²SCAN's split-off energies were typically 5% under the measured ones (in Carrier and Wei, arXiv:cond-mat/0403409), while its gaps are usually too narrow, and its spin splittings have had only one test against measurement (Sakano et al., arXiv:1205.3005)."}, "notes": ["The bands, and so the gap, were made self-consistent with spin–orbit coupling, with no atom moved.", "The crystal has an inversion, which with time reversal keeps every level twofold, so no band's spins are split.", "The remaining notes are on the crystal's structure and ground state.", "The gap in r²SCAN+rVV10 is typically 20 to 30% too narrow, by our tests."], "caution": "The crystal's structure or ground state is in some doubt; see the notes after the results.", "structure": {"cell": {"a": 9.085, "b": 9.1, "c": 9.418, "alpha": 93.26, "beta": 97.67, "gamma": 117.9}, "sites": [["Rb", "2i", 0.1701, 0.2611, 0.0512], ["H", "2i", -0.0067, 0.3363, 0.5475], ["H", "2i", 0.0455, 0.9397, 0.7001], ["H", "2i", 0.0871, 0.2219, 0.4119], ["H", "2i", 0.162, 0.4857, 0.5195], ["H", "2i", 0.144, 0.0445, 0.3989], ["H", "2i", 0.2314, 0.4001, 0.7164], ["H", "2i", 0.3674, 0.5553, 0.8281], ["H", "2i", 0.433, 0.3697, 0.804], ["C", "2i", 0.3122, 0.7909, 0.1621], ["C", "2i", 0.312, 0.9444, 0.1365], ["C", "2i", 0.3334, 0.9862, 0.4679], ["C", "2i", 0.3564, 0.8362, 0.4933], ["C", "2i", 0.3688, 0.9141, 0.8174], ["C", "2i", 0.3713, 0.0689, 0.804], ["C", "2i", 0.4578, 0.7773, 0.1804], ["C", "2i", 0.4743, 0.1406, 0.4757], ["C", "2i", 0.4843, 0.1021, 0.1468], ["O", "2i", 0.0765, 0.1343, 0.3374], ["O", "2i", 0.1125, 0.3716, 0.5447], ["O", "2i", 0.1769, 0.952, 0.4414], ["O", "2i", 0.1826, 0.9565, 0.1061], ["O", "2i", 0.2282, 0.6986, 0.4847], ["O", "2i", 0.2446, 0.0901, 0.7807], ["O", "2i", 0.3087, 0.432, 0.8102], ["O", "2i", 0.4521, 0.6328, 0.1877], ["O", "2i", 0.4818, 0.2336, 0.1216], ["Cl", "2i", 0.1192, 0.6162, 0.1529], ["Cl", "2i", 0.1755, 0.7351, 0.7981], ["Cl", "2i", 0.4555, 0.3169, 0.4522]], "relaxed_in": "r²SCAN+rVV10", "starting_structure": "a measured one from the Crystallography Open Database"}, "values": {"r²SCAN_gap_without_the_coupling_eV": 1.41, "r²SCAN_gap_with_the_coupling_eV": 1.41, "valence_top_at": "Γ", "conduction_bottom_at": "Γ", "valence_spin_splitting_meV": 0, "valence_spin_splitting_coefficient_α_eV_Å": 0, "conduction_spin_splitting_meV": 0, "conduction_spin_splitting_coefficient_α_eV_Å": 0}, "ground_state": {"method": "r²SCAN+rVV10", "program": "dft", "energy_above_hull_meV_per_atom": 216, "magnetic_order": "none"}, "notes_on_the_results": {"notes": ["Without the coupling, neither edge is a threefold level that lies clear of the other bands, so no split-off energy is given.", "The remaining notes are on the crystal's structure and ground state.", "Its volume ends 7% smaller than in the measured structure from which it began.", "The crystal's strongest bonds, judged by their lengths, formed layers before its relaxation, and now form a three-dimensional network."]}, "run_times": {"this_property": ["r²SCAN single point, 2 runs (60 atoms): 12 s (18 k-points) and 28 s (60 k-points) on 16 vCPUs (AMD EPYC).", "r²SCAN single point with band energies, 2 runs (60 atoms, 18 k-points): 18 s (bands at 22 k-points) and 38 s (bands at 96 k-points) on 16 vCPUs (AMD EPYC).", "r²SCAN+SOC single point with band energies (60 atoms, 18 k-points, with a search for the band edges over many further k-points): 39 s on 16 vCPUs (AMD EPYC).", "Together these used 36 vCPU-minutes."]}}